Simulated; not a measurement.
{"formula": "KGaBr4", "space_group": "R3c", "property": "surface energy and band edges", "of": {"face": "(1 1 -2 0)", "termination": "half a plane of Br, with half a plane of Br at 0.92 Å and K at 1.41 Å beneath it as cut"}, "method": {"name": "r²SCAN+rVV10 on a slab, with HSE06 for the band edges that are marked so", "program": "dft", "known_error": "In our tests on ten faces, ionisation energies were on average 0.4 eV off in HSE06 and 0.8 in r²SCAN, and up to 1.1 and 1.7 too low (MgO), and seven faces' affinities 0.3 and 0.4 eV off on average, and up to 0.9 and 1.2; the surface energy is untested."}, "notes": ["The cut isn't flat, but goes round some atoms.", "The cut breaks 7.3 K–Br (3.39 to 3.73 Å) bonds per nm², for the two new faces together.", "The slab is bare and stoichiometric. A learned potential (PET-OMat) chose its cut and starting positions, from which r²SCAN+rVV10 relaxed it, with its middle held. A reconstruction may have been missed.", "The remaining notes are on the crystal's structure and ground state.", "The gap of a halide in r²SCAN+rVV10 is typically 25 to 35% too narrow, by our tests."], "structure": {"cell": {"a": 21.705, "c": 8.762}, "sites": [["K", "18b", 0.0077, 0.2116, 0], ["Ga", "18b", 0.0114, 0.2015, 0.517], ["Br", "18b", 0.0352, 0.12, 0.3968], ["Br", "18b", 0.0485, 0.4905, 0.3282], ["Br", "18b", 0.0662, 0.3884, 1.0015], ["Br", "18b", 0.1933, 0.4414, 0.3487]], "relaxed_in": "r²SCAN+rVV10", "starting_structure": "a calculated one from the Materials Project", "slab": {"atoms": 72, "thickness_A": 21.7, "surface_cell": {"a": 8.76, "b": 12.87, "gamma": 76.9}}}, "values": {"surface_energy_J_per_m2": 0.13, "ionisation_energy_eV": 7.41, "electron_affinity_eV": 3.24, "ionisation_energy_hse06_eV": 7.88, "electron_affinity_hse06_eV": 2.97, "gap_at_face_eV": 4.17, "tensile_surface_stress_averaged_over_directions_N_per_m": 0.2, "outer_atoms_move_out_from_slab_middle_A": {"Br": 0.09}}, "ground_state": {"method": "r²SCAN+rVV10", "program": "dft", "energy_above_hull_meV_per_atom": 0, "magnetic_order": "none"}, "notes_on_the_results": {"notes": ["Another cut of this face gives 0.12 J/m²."]}, "run_times": {"this_property": ["The learned potential PET-OMat, first guess at the structure, which DFT may not use (36 atoms): 12 s on 4 vCPUs (AMD EPYC).", "The learned potential PET-OMat, screening and relaxations of candidate slabs, 5 runs: from 79 s (at most 128 atoms, 1 face) to 7.5 min (at most 128 atoms, 12 faces) on 16 vCPUs (AMD EPYC), summing to 16 min.", "r²SCAN+rVV10 relaxation in a fixed cell, 2 runs (36 atoms, 4 k-points, cell with vacuum): 2.1 min (6 steps) and 2.1 min (5 steps) on 4 vCPUs (Intel Xeon 6975P-C).", "r²SCAN+rVV10 relaxation in a fixed cell, 4 runs (cell with vacuum): from 31 s (72 atoms, 4 k-points, 4 steps) to 5.0 min (180 atoms, 2 k-points, 7 steps) on 16 vCPUs (AMD EPYC), summing to 8.1 min.", "r²SCAN+rVV10 relaxation in a fixed cell, 2 runs (2 k-points, cell with vacuum): 5 s (72 atoms, 5 steps) and 8 s (108 atoms, 6 steps) on one H100 GPU.", "r²SCAN+rVV10 single point, 9 runs: from 17 s (36 atoms, 2 k-points, cell with vacuum) to 4.2 min (36 atoms, 18 k-points) on 4 vCPUs, summing to 11 min.", "r²SCAN+rVV10 single point, 4 runs (cell with vacuum): from 37 s (72 atoms, 6 k-points) to 2.6 min (180 atoms, 3 k-points) on 16 vCPUs, summing to 5.9 min.", "r²SCAN+rVV10 single point, 6 runs (cell with vacuum): from 4 s (72 atoms, 3 k-points) to 8 s (180 atoms, 3 k-points) on one H100 GPU, summing to 32 s.", "r²SCAN+rVV10 single point with band energies, 3 runs (cell with vacuum): from 1.8 min (72 atoms, 6 k-points, bands at 17 k-points) to 14 min (180 atoms, 3 k-points, bands at 11 k-points) on 16 vCPUs (AMD EPYC), summing to 17 min.", "r²SCAN+rVV10 single point with band energies, 2 runs (36 atoms, bands at 1 k-point): 17 s (5 k-points) and 35 s (7 k-points) on 4 vCPUs.", "HSE06 single point (36 atoms, 5 k-points): 30 s on 32 vCPUs (AMD EPYC).", "HSE06 single point, 2 runs (36 atoms, 2 k-points, cell with vacuum): 40 to 51 s each on 16 vCPUs.", "Together these used 14 vCPU-hours and 45 s of an H100.", "These runs were for 7 cuts of its faces together."]}}